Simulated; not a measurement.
{"formula": "In6MoO12", "space_group": "R-3", "property": "point defect", "of": {"defect": "Mn on In's site"}, "method": {"name": "DD-RSH-CAM supercell at one k-point, with the atoms held where r²SCAN left them after a search in PBEsol, and corrected for its size", "program": "VASP 6.6.1, with our DFT code for the band gap and the permittivities, and pydefect 0.10.1 for the correction", "known_error": "Only four levels of V to Ni in semiconductors were checked, which were 0.5 eV from measured ones on average and up to 1.2."}, "notes": ["Charges from +4 to 0 were calculated, in a supercell of 76 atoms whose images lie 9.5 Å apart. There, at one mean-value k-point, away from Γ, VASP relaxed 32 defect structures with PBEsol, and then, with r²SCAN, the best at each charge that the defect held. A relaxation stops, often at its first step in the second functional, once it is predicted to gain under 4 meV more in the first or 8 meV in the second, and that gain is counted. One that runs out of steps may have up to 50 meV left. The size correction (after Kumagai and Oba) uses a static permittivity of 21 to 99 by axis.", "VASP then ran DD-RSH-CAM on five of the defect's structures and on the perfect cell, with the atoms held. Those are the states that were stable in r²SCAN or might become so, with any other spin that lay lowest in PBEsol but that neither of the two could hold, and the hybrid hasn't tested any other charge. The valence-band top is the perfect cell's highest level, moved by r²SCAN's step from its k-point to the true top, and the gap of 4.5 eV is DD-RSH-CAM's by our DFT code. DD-RSH-CAM's share of exact exchange falls from 100% at short range to 19% at long range, which is the inverse of the crystal's electronic permittivity, and is half way between at 0.3 Å. Where a band edge is made of d levels whose shell isn't full, DD-RSH-CAM's gap can be far too wide: by 1 to 3 eV in the monoxides from MnO to NiO (Liu et al., 2020, J. Phys.: Condens. Matter 32, 015502). In our tests it is 0.7 eV too wide in TiO₂, whose shell is empty, and in LiCoO₂, whose cobalt has no moment, it is 6.5 eV where HSE06 gives 4.2.", "The remaining notes are on the crystal's structure and ground state.", "The gap in r²SCAN is typically 20 to 30% too narrow, by our tests."], "caution": "Some of these results are doubtful; see the notes after them.", "structure": {"cell": {"a": 9.508, "c": 8.951}, "sites": [["In", "18f", 0.0336, 0.2497, 0.6445], ["Mo", "3a", 0, 0, 0], ["O", "18f", 0.0172, 0.1768, 0.8814], ["O", "18f", 0.0195, 0.2187, 0.3946]], "relaxed_in": "r²SCAN", "starting_structure": "a calculated one from the Alexandria database"}, "values": {"stable_charges": null, "transition_levels": null}, "ground_state": {"method": "r²SCAN", "program": "our DFT code", "energy_above_hull_meV_per_atom": 32, "magnetic_order": "none"}, "notes_on_the_results": {"notes": ["Its levels in DD-RSH-CAM aren't settled, since not every run finished soundly.", "Counting from the valence-band top, the study from r²SCAN's energies, in HSE06's gap of 3.7 eV, has (+4/+3) at 0.93 eV; (+3/+2) at 1.08 eV; (+2/+1) at 1.28 eV; (+1/0) at 2.15 eV. That puts (+4/+3) 2.74 eV, (+3/+2) 2.59 eV, (+2/+1) 2.39 eV and (+1/0) 1.52 eV below HSE06's conduction-band bottom.", "These further numbers aren't settled. By DD-RSH-CAM's own states, at +4, +2, +1 and 0, (+2/+1) lies 0.61 eV above the valence-band top, and (+1/0) lies 1.48 eV above the valence-band top."]}, "run_times": {"this_property": ["Our DFT code, r²SCAN DFPT permittivity and Born charges with their ground state (19 atoms, 81 k-points, further k-points of its own for the field's response): 20 s on 16 vCPUs (AMD EPYC).", "Our DFT code, RPA@r²SCAN dielectric matrix at one q-point with its ground state (19 atoms, 4 k-points, 974 empty bands, 150 eV screening cutoff): 18 s on 16 vCPUs (AMD EPYC).", "Our DFT code, DD-RSH-CAM single point (19 atoms, 54 k-points): 71 s on 16 vCPUs (AMD EPYC).", "Our DFT code, DD-RSH-CAM's screened stand-in single point with band energies (19 atoms, 54 k-points, bands at 3 k-points): 75 s on 16 vCPUs (AMD EPYC).", "Our DFT code, r²SCAN single point (19 atoms, 54 k-points): 9 s on 4 vCPUs (Intel Xeon 6975P-C).", "Our DFT code, HSE06 single point with band energies (19 atoms, 54 k-points, bands at 3 k-points): 57 s on 16 vCPUs (AMD EPYC).", "Our DFT code, r²SCAN single point with band energies (19 atoms, 100 k-points, bands at 4 k-points): 5 s on 16 vCPUs (Intel Xeon).", "Our DFT code, r²SCAN DFPT Γ-point phonons, permittivity and Born charges with their ground state (19 atoms, 81 k-points, further k-points of its own for the field's response): 62 s on 16 vCPUs (AMD EPYC).", "Our DFT code, r²SCAN DFPT Γ-point phonons with their ground state (19 atoms, 275 k-points): 84 s on 16 vCPUs (AMD EPYC).", "pydefect, finite-size charge corrections, 32 runs: 2 to 3 s each on 4 vCPUs, summing to 78 s.", "Its runs, timed or not, include those on the perfect crystal, and the semilocal search for the defect's structures."]}}